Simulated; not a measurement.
{"formula": "Cr4Al8Si3", "space_group": "P-1", "property": "orbital make-up of the electronic states", "method": {"name": "r²SCAN, with Löwdin's projections of the states", "program": "our DFT code", "known_error": "In our tests on 61 crystals, our DFT code and VASP agreed within 0.05 eV on a centre and 1 point on a share nine times in ten, but another choice of orbitals often changes a share by 10 to 60% of itself, and typically moves a centre by 0.1 eV, or by 0.3 for an early metal's d and 0.7 for a metal's p."}, "notes": ["Our DFT code projects the states on free atoms' orbitals, made orthogonal by Löwdin's method, and our own script averages over energy, so counts and shares are approximate.", "A shell's centre is the mean energy of the middle 80% of its filled states, over all its element's atoms, and its marks are the means around their 10% and 90% points. Its count includes its share of the bonds, so a formally empty shell has one too.", "Energies are from the Fermi level, and states are counted down to −17 eV. A shell may have gaps between its marks, so its centre is a mean and needn't be a level. Weight in a distant band can pull a mark far out, and the centre too.", "Densities of states are of both spins, and are converged to about 5%, except beside narrow peaks and in dips. Those at the Fermi level are averaged over about 0.1 eV, so beside a steep edge they take in its tail.", "The rest of the states lies in shells that aren't named, such as most elements' outer s, or in no orbital, as between the atoms. Most metals' empty p shells aren't projected on, so their neighbours' counts and shares take in part of that weight.", "The remaining notes are on the crystal's structure and ground state.", "r²SCAN puts the magnetic metals Cr, Fe and Co too low in energy beside many of their compounds, so one that has been made can seem unstable, most of all where that element is among its competing phases.", "r²SCAN can give a metal moments that are too large, or that the real one lacks, and can choose the wrong order."], "structure": {"cell": {"a": 4.892, "b": 5.156, "c": 8.843, "alpha": 106.5, "beta": 90.04, "gamma": 101.67}, "sites": [["Cr", "2i", 0.3105, 0.14, 0.6002], ["Cr", "2i", 0.3259, 0.3861, 0.1226], ["Al", "2i", 0.069, 0.1592, 0.3167], ["Al", "2i", 0.1614, 0.7025, 0.3671], ["Al", "2i", 0.4018, 0.6537, 0.6261], ["Al", "2i", 0.4907, 0.9044, 0.1288], ["Si", "1a", 0, 0, 0], ["Si", "2i", 0.1588, 0.4561, 0.877]], "relaxed_in": "r²SCAN", "starting_structure": "a calculated one from the Alexandria database"}, "values": {"filled_shells": {"Cr 3d": {"electrons_per_atom": 5.5, "centre_eV": -2.01, "lower_mark_eV": -4.7, "upper_mark_eV": -0.6}, "Al 3p": {"electrons_per_atom": 2.1, "centre_eV": -4.41, "lower_mark_eV": -9.2, "upper_mark_eV": -1.3}, "Si 3p": {"electrons_per_atom": 2.6, "centre_eV": -4.53, "lower_mark_eV": -8.8, "upper_mark_eV": -1.6}}, "states_at_the_fermi_level_per_eV_per_atom": 0.22, "mean_states_per_eV_per_atom_in_ranges_from_the_fermi_level": {"−1.5 to 0 eV": 0.53, "−0.3 to 0 eV": 0.25, "0 to 0.3 eV": 0.27, "0 to 1.5 eV": 0.49}, "shares_at_the_fermi_level_percent": {"Cr 3d": 63, "Al 3p": 23, "Si 3p": 5, "the rest": 9}, "states_at_the_fermi_level_per_eV_per_atom_of_its_element": {"Cr 3d": 0.51, "Al 3p": 0.091, "Si 3p": 0.053}}, "ground_state": {"method": "r²SCAN", "program": "our DFT code", "energy_above_hull_meV_per_atom": 129, "magnetic_order": "antiferromagnetic"}, "notes_on_the_results": {"notes": ["Within 1.5 eV of the Fermi level the density of states, per eV and atom and averaged over about 0.1 eV, is highest (0.83) at the lower end of that range. Within 1.5 eV of the Fermi level it is lowest (0.19) at +0.25 eV."]}, "run_times": {"this_property": ["Our DFT code, r²SCAN single point with density of states (30 atoms, 150 k-points, 792-point k-mesh for the density of states, spin-polarised): 5.3 min on 16 vCPUs (AMD EPYC)."]}}